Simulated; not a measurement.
{"title": "HCl breaking the last Si–Si back bond of (*Si)SiCl₃, on Si₀.₅Ge₀.₅(100)-(2×1), with one Cl on each dimer atom (after 2 HCl)", "sort": "cleavage of the last back bond", "process": "chemical etching, by neutral molecules or atoms in a vacuum, with no ions, light or solvent", "equation": "(*Si)SiCl₃ + HCl(g) → *SiH + SiCl₄(g)", "notation": "A star marks an atom that is bound to the rest of the solid, a dot a dangling bond, and (g) one molecule or atom in the gas.", "surface": "Si₀.₅Ge₀.₅(100)-(2×1), with one Cl on each dimer atom. The surface had already been through (*Ge)(*GeCl)(*Si)SiCl + HCl(g) → (*Ge)(*Si)SiCl₂ + *GeHCl. Then came (*Ge)(*Si)SiCl₂ + HCl(g) → (*Si)SiCl₃ + *GeH. Each earlier step gave the lowest such product that a search found, whatever its barrier.", "molecules": ["HCl, hydrogen chloride"], "series": [{"series": "A molecule breaks one of a surface atom's bonds (the etchant: HCl; the proton's relay: none; the atom's end groups: Cl₃; the atom's bonds to the solid: 1; the earlier steps: 2 × HCl; the kind of bond: one to the solid)", "what_changes": "the surface and its site", "here": "Si₀.₅Ge₀.₅(100)-(2×1), with one Cl on each dimer atom; site 1; (*Si)SiCl₃; bond to *Si (a back bond)"}, {"series": "A molecule breaks one of a surface atom's bonds (the etchant: HCl; the proton's relay: none; the surface: Si₀.₅Ge₀.₅(100)-(2×1), with one Cl on each dimer atom; the site: 1; the atom's end groups at first: Cl; the kind of bond: one to the solid; the earlier steps' gas: HCl)", "what_changes": "the number of earlier steps on that atom, and where an atom has unlike bonds the one that breaks", "here": "2, (*Si)SiCl₃, bond to *Si (a back bond)"}], "method": {"slab": "The slab was cut from the bulk crystal, with 7 atomic layers and an H-capped back. The lowest 2 layers and their H are held. For this record DFT relaxed all but the 32 held atoms of the slab's 84 (Ge₂₈Si₂₈H₁₈Cl₁₀), in a periodic cell of 11.07 by 11.07 Å at 90° (1.22 nm²) that is 27.5 Å high.", "dft": "Plane-wave PAW DFT, with a cutoff of 510 eV (around which the plane waves fade out), a 2×2 mesh of k-points shifted from Γ by 0.5 and 0.5 of a step, Gaussian smearing of 0.01 eV and a dipole correction. Each gas is one molecule in a box, at the same cutoff. Structures were converged on r²SCAN+rVV10's own forces, to 0.03 eV/Å unless a doubt says otherwise, by our optimiser, in which a learned potential only chooses the next point. Each energy is then a single point with a search for lower electronic states, magnetic ones included. The values in HSE06-D3(BJ), rev-vdW-DF2, RPBE and ωB97M-V are such single points on r²SCAN+rVV10's structures, and not those methods' own minima or saddles. RPBE has no dispersion term, so can put a state that dispersion binds, as it does a large adsorbed molecule, far too high.", "search": "Paths were searched with the potential PET-MAD (PET-MAD-S 1.6, learned from r²SCAN without spin), with D3(BJ) added. From 1 choice of reacting atoms it relaxed 110 poses with the bonds half made, tried to climb from 17 of them to saddles, and drove the bonds from 10 other starts, and found 8 paths, repeats included. 3 of the lowest paths were then tried in DFT. Each saddle has a negative curvature in DFT, and was followed down on both sides. A lower path, or another reaction altogether, may exist. Any barrier between the gas and the path's start wasn't searched for in DFT. Beside those counts, a second search from 37 new starts, with another learned potential, offered DFT two further paths. The lowest product was also sought by a second search, from new starts. ", "clusters": "A value “on a cluster” is the slab's in ωB97M-V, plus the named method's less ωB97M-V's on H9Cl5GeSi4, which is cut from each structure around the reacting atoms, with H on its 8 cut bonds. A gas is its own cluster. Those runs are the DFT code's, all-electron and scalar-relativistic, with the functionals in x2c-TZVPPall with added diffuse functions, and with no counterpoise correction. CCSD(T) is on restricted Hartree–Fock orbitals, with a frozen core and frozen natural orbitals, in x2c-TZVPPall, and MP2 adds the step to x2c-QZVPPall with diffuse functions, without extrapolating. Whatever the cluster leaves out, such as most of a molecule's binding by dispersion, stays the hybrid's. As a test of the cut, the change from r²SCAN+rVV10 to ωB97M-V in the barrier differs by 0.02 eV between cluster and slab, or 1% of that value.", "zero_point_terms": "They are harmonic, from the vibrations of 11 atoms at and around the reacting bonds, with all the others held.", "warnings": "The optimiser's points go through the program's interface for dynamics, which can warn of a trajectory's energy whenever the search jumps to an unrelated structure. A real change of electronic state at a given structure shows against its single point, and is then listed as a doubt."}, "known_errors": ["Where 17 saddles from the same search were set against experiments, mostly for small molecules on silicon and metals, r²SCAN+rVV10's energy from the gas was off by 0.38 eV on average (70% of their mean size), and too low in 16. Against seven measured activation energies of eliminations from silanes, halodisilanes and germanes in the gas, r²SCAN+rVV10 with zero-point terms was off by 0.18 eV on average (8%), and missed our mark on the changes between like reactions (0.28 eV off, or about 100% of their mean size). On those molecules ωB97M-V (7%) and CCSD(T) (5%) met our marks. The highest step of one atom's removal didn't predict the measured activation energies of eight whole etches of Si and SiO₂, and missed our mark. Three of those, all by halogens or their atoms, had a stage for which no path to a stable product was found, and the other five were off by 0.8 eV on average (about 80%).", "In a random 44 steps with a whole barrier, a harder search from another seed moved that by a mean 0.04 eV (3%), and lowered no highest saddle by over 0.05 eV, but in two it found only a barrier 0.3 or 0.5 eV (5 or 48%) higher. Of eight with a partial or stray path, it lowered one by 1.05 eV (75% of those barriers' mean). Of 11 with no barrier, it gave a saddle in one. ", "Energies are electronic ones, extrapolated to no smearing, with no zero-point, thermal or entropy terms and no spin–orbit coupling. They hold for this slab and coverage, and the slab's size wasn't varied for this case.", "A surface that earlier steps prepared may not be in its lowest form. ", "The earlier steps leave the group in a pit, where its neighbours' new atoms can press on it, and its leaving relieves that strain. "], "doubts": ["The alloy is one random arrangement, with each layer half Ge and every dimer Si–Ge, whereas Ge gathers at a real face.", "Some of these results are doubtful; see the notes after them."], "reacting_bonds": {"mechanism_searched": "The reacting Si atom gains Cl, and the Si atom from which it parts gains H.", "site_and_mechanism": "directly", "bonds_to_form": ["Si49–Cl85", "Si42–H86"], "bonds_to_break": ["Cl85–H86", "Si49–Si42"]}, "outcome": "Two saddles were found on the path. On the way other bonds change, and later change back (in intermediate 1, Cl74–H86 formed, and Ge50–Cl74 parted). A proton is held on the way by the surface's own Cl, so the surface helps this path as a base or a relay would. ", "values": [{"quantity": "barrier", "definition": "The energy of saddle 1 less that of the path's start. It's the path's largest rise from a minimum to a later saddle.", "eV": {"r²SCAN+rVV10": 1.66, "CCSD(T) on a cluster": 1.95, "HSE06-D3(BJ)": 1.7, "rev-vdW-DF2": 1.46, "RPBE": 1.74, "ωB97M-V": 1.78}, "agreement": "The slab's 4 methods with dispersion span 0.32 eV, or 19% of r²SCAN+rVV10's value.", "zero_point_term_to_add_eV": {"r²SCAN+rVV10": 0.0}}, {"quantity": "saddle's energy from the gas", "definition": "The energy of saddle 1 less that of the reactants apart. It's negative where the saddle lies below the gas's level.", "eV": {"r²SCAN+rVV10": 1.48, "CCSD(T) on a cluster": 1.78, "HSE06-D3(BJ)": 1.52, "rev-vdW-DF2": 1.3, "RPBE": 1.81, "ωB97M-V": 1.61}, "agreement": "The slab's 4 methods with dispersion agree on the sign, and span 0.31 eV, or 21% of r²SCAN+rVV10's value. RPBE, without dispersion, has the same sign as r²SCAN+rVV10.", "zero_point_term_to_add_eV": {"r²SCAN+rVV10": 0.02}}, {"quantity": "reverse barrier", "definition": "The energy of saddle 1 less that of the path's end. It's the largest such rise on the way back from the path's end.", "eV": {"r²SCAN+rVV10": 3.41, "CCSD(T) on a cluster": 3.63, "HSE06-D3(BJ)": 3.3, "rev-vdW-DF2": 3.12, "RPBE": 4.23, "ωB97M-V": 3.5}, "agreement": "The slab's 4 methods with dispersion span 0.38 eV, or 11% of r²SCAN+rVV10's value.", "zero_point_term_to_add_eV": {"r²SCAN+rVV10": -0.03}}, {"quantity": "largest rise", "definition": "Each method's own largest rise from one state to a later one, between the reactants and the products, among the states that it calculated. In r²SCAN+rVV10 it's from the path's start to saddle 1.", "eV": {"r²SCAN+rVV10": 1.66, "CCSD(T) on a cluster": 1.95, "HSE06-D3(BJ)": 1.7, "rev-vdW-DF2": 1.46, "RPBE": 1.81, "ωB97M-V": 1.78}, "agreement": "The slab's 4 methods with dispersion span 0.32 eV, or 19% of r²SCAN+rVV10's value.", "zero_point_term_to_add_eV": {"r²SCAN+rVV10": 0.0}}, {"quantity": "adsorption energy", "definition": "The energy of the path's start less that of the reactants apart. It's negative where the gas binds, before it reacts. Only places near the reacting sites were searched.", "eV": {"r²SCAN+rVV10": -0.18, "CCSD(T) on a cluster": -0.17, "HSE06-D3(BJ)": -0.18, "rev-vdW-DF2": -0.16, "RPBE": 0.07, "ωB97M-V": -0.17}, "agreement": "The slab's 4 methods with dispersion agree on the sign, and span 0.02 eV, or 11% of r²SCAN+rVV10's value. RPBE, without dispersion, has the opposite sign to r²SCAN+rVV10.", "zero_point_term_to_add_eV": {"r²SCAN+rVV10": 0.03}}, {"quantity": "reaction energy", "definition": "The energy of the products apart less that of the reactants apart. It's negative where the step releases energy. The surface after was relaxed from this path's end, and may not be in its lowest form.", "eV": {"r²SCAN+rVV10": -1.52, "CCSD(T) on a cluster": -1.36, "HSE06-D3(BJ)": -1.23, "rev-vdW-DF2": -1.42, "RPBE": -2.75, "ωB97M-V": -1.41}, "agreement": "The slab's 4 methods with dispersion agree on the sign, and span 0.29 eV, or 19% of r²SCAN+rVV10's value. RPBE, without dispersion, has the same sign as r²SCAN+rVV10.", "zero_point_term_to_add_eV": {"r²SCAN+rVV10": 0.04}}, {"quantity": "reaction energy before anything leaves", "definition": "The energy of the path's end less that of the reactants apart.", "eV": {"r²SCAN+rVV10": -1.93, "CCSD(T) on a cluster": -1.85, "HSE06-D3(BJ)": -1.78, "rev-vdW-DF2": -1.81, "RPBE": -2.42, "ωB97M-V": -1.9}, "agreement": "The slab's 4 methods with dispersion agree on the sign, and span 0.15 eV, or 8% of r²SCAN+rVV10's value. RPBE, without dispersion, has the same sign as r²SCAN+rVV10.", "zero_point_term_to_add_eV": {"r²SCAN+rVV10": 0.05}}, {"quantity": "desorption energy of what leaves", "definition": "The energy of the products apart less that of the path's end. It includes the surface's relaxation afterwards, and no barrier to it was searched for.", "eV": {"r²SCAN+rVV10": 0.41, "CCSD(T) on a cluster": 0.48, "HSE06-D3(BJ)": 0.55, "rev-vdW-DF2": 0.39, "RPBE": -0.33, "ωB97M-V": 0.49}, "agreement": "The slab's 4 methods with dispersion agree on the sign, and span 0.16 eV, or 39% of r²SCAN+rVV10's value. RPBE, without dispersion, has the opposite sign to r²SCAN+rVV10.", "zero_point_term_to_add_eV": {"r²SCAN+rVV10": -0.01}}], "rate_constants": {"about": "log₁₀ of rates in s⁻¹ over one saddle at one site, by harmonic transition-state theory. Each takes its method's energies, and r²SCAN+rVV10's quantum vibrations of the atoms that the zero-point terms cover, with those under 50 cm⁻¹ raised to that. The spread is that of the methods with dispersion. It isn't the whole error, since tunnelling, other paths, anharmonic motion and the other atoms' entropy are left out. None is given where a barrier is too low for the theory, or from a molecule that the method binds by under 3kT. They haven't been checked against measurements, and aren't rates of growth or etching.", "tables": [{"of": "From the gas over saddle 1. It's for a free site and an ideal gas at 1 Torr, and holds while adsorbed molecules mostly desorb again. None is given where they would mostly fill the site.", "rates": [{"celsius": 25, "log10_per_second": {"r²SCAN+rVV10": -22.8, "CCSD(T) on a cluster": -27.9, "HSE06-D3(BJ)": -23.4, "rev-vdW-DF2": -19.8, "RPBE": -28.4, "ωB97M-V": -25.0}, "spread_in_decades": 8.1}, {"celsius": 250, "log10_per_second": {"r²SCAN+rVV10": -12.0, "CCSD(T) on a cluster": -14.8, "HSE06-D3(BJ)": -12.3, "rev-vdW-DF2": -10.3, "RPBE": -15.1, "ωB97M-V": -13.2}, "spread_in_decades": 4.5}, {"celsius": 600, "log10_per_second": {"r²SCAN+rVV10": -6.1, "CCSD(T) on a cluster": -7.8, "HSE06-D3(BJ)": -6.3, "rev-vdW-DF2": -5.0, "RPBE": -8.0, "ωB97M-V": -6.8}, "spread_in_decades": 2.8}]}, {"of": "From the path's start over saddle 1. The molecule can desorb instead, so this doesn't rank gases by how readily they react.", "rates": [{"celsius": 25, "log10_per_second": {"r²SCAN+rVV10": -16.7, "CCSD(T) on a cluster": -21.6, "HSE06-D3(BJ)": -17.4, "rev-vdW-DF2": -13.4, "RPBE": null, "ωB97M-V": -18.7}, "spread_in_decades": 8.2}, {"celsius": 250, "log10_per_second": {"r²SCAN+rVV10": -4.9, "CCSD(T) on a cluster": -7.7, "HSE06-D3(BJ)": -5.2, "rev-vdW-DF2": null, "RPBE": null, "ωB97M-V": -6.0}}]}, {"of": "Backwards from the path's end over saddle 1. The molecule can desorb instead, so this doesn't rank gases by how readily they react.", "rates": [{"celsius": 25, "log10_per_second": {"r²SCAN+rVV10": -45.5, "CCSD(T) on a cluster": -49.2, "HSE06-D3(BJ)": -43.6, "rev-vdW-DF2": -40.6, "RPBE": null, "ωB97M-V": -47.1}, "spread_in_decades": 8.6}, {"celsius": 250, "log10_per_second": {"r²SCAN+rVV10": -20.9, "CCSD(T) on a cluster": -23.0, "HSE06-D3(BJ)": -19.9, "rev-vdW-DF2": -18.1, "RPBE": null, "ωB97M-V": -21.9}, "spread_in_decades": 4.9}, {"celsius": 600, "log10_per_second": {"r²SCAN+rVV10": -7.8, "CCSD(T) on a cluster": -9.1, "HSE06-D3(BJ)": -7.2, "rev-vdW-DF2": -6.2, "RPBE": null, "ωB97M-V": -8.4}, "spread_in_decades": 2.9}]}]}, "notes": ["Where two minima follow each other on the path, the saddle between them wasn't located. They can differ in conformation or in bonding.", "No saddle was located between intermediate 1 and intermediate 2. But a chain of 8 DFT points joins them, in steps of at most 0.45 Å for an atom and 0.15 Å for a bond, and in r²SCAN+rVV10 its top lies at +0.22 eV, against +1.48 eV for saddle 1.", "A separate search over sites and conformers found no product of this equation alone that lies more than 0.05 eV below this path's.", "HSE06-D3(BJ)'s values are less sure, since the program warned of saddle 1 (dispersion reference change).", "D3's coefficients for Si switch near these structures, by a step of about 0.05 eV for each such atom, so HSE06-D3(BJ)'s values, and any that build on them, are less sure."], "states": {"about": "All of these are r²SCAN+rVV10's, unless a key names another method. An atom's number is its place in the cell, and a bonded neighbour is any atom within about 1.3 times the sum of the covalent radii, which at a saddle can be a mere contact. Energies count from the surface before the step, with any arriving gas far away. An imaginary wavenumber is from DFT's curvature along a direction that the optimiser's model gave, so its size is a lower limit. Stiff vibrations are the harmonic ones above 1300 cm⁻¹, of the atoms around the reacting bonds alone. Bader's charges are left out where their basins were doubtful, and on a slab with covalent bonds between like atoms, where their signs can mislead. Löwdin's are on another scale, and are too positive by the electrons that their orbitals miss, as their mean shows. A slab's gap and edges are those of the whole thin slab at its k-points, surface states and underside included, so they aren't the material's own. Those points omit Γ, so they can overstate even the slab's gap, and serve only to compare states. Where a molecule has no bound empty level, its LUMO is a state of its box. The dipole is the whole cell's, and is positive where its positive end is on top.", "in_order": [{"state": "the surface before the step", "is": "a minimum", "lengths_Å": {"Si49–Si42": 2.39}, "bonded_neighbours_Å": {"Si42": "Si49 2.39, Si34 2.41, Si37 2.43, Ge50 2.45", "Si49": "Cl81 2.04, Cl73 2.04, Cl83 2.04, Si42 2.39"}, "loewdin_charges_e": {"Si42": 0.01, "Si49": 0.89, "mean of all atoms": 0.04}, "gap_eV": {"r²SCAN+rVV10": 1.64, "HSE06-D3(BJ)": 2.05}, "band_edges_from_the_vacuum_eV": {"r²SCAN+rVV10": {"highest_filled": -6.27, "lowest_empty": -4.63}, "HSE06-D3(BJ)": {"highest_filled": -6.56, "lowest_empty": -4.51}}, "dipole_e_Å": -0.86}, {"state": "the arriving gas", "is": "a molecule of HCl", "lengths_Å": {"Cl85–H86": 1.28}, "stiff_vibrations_per_cm": [2972], "bonded_neighbours_Å": {"Cl85": "H86 1.28", "H86": "Cl85 1.28"}, "loewdin_charges_e": {"Cl85": -0.19, "H86": 0.28, "mean of all atoms": 0.05}, "homo_lumo_gap_eV": {"r²SCAN+rVV10": 7.77, "HSE06-D3(BJ)": 8.29}}, {"state": "the path's start", "is": "a minimum", "energy_eV": -0.18, "lengths_Å": {"Si49–Cl85": 5.99, "Si42–H86": 5.82, "Cl85–H86": 1.28, "Si49–Si42": 2.4}, "stiff_vibrations_per_cm": [2888], "bonded_neighbours_Å": {"Si42": "Si49 2.40, Si34 2.41, Si37 2.43, Ge50 2.45", "Si49": "Cl81 2.04, Cl73 2.04, Cl83 2.04, Si42 2.40", "Cl85": "H86 1.28", "H86": "Cl85 1.28"}, "loewdin_charges_e": {"Si42": 0.01, "Si49": 0.89, "Cl85": -0.2, "H86": 0.26, "mean of all atoms": 0.04}, "gap_eV": {"r²SCAN+rVV10": 1.63, "HSE06-D3(BJ)": 2.05}, "dipole_e_Å": -1.05}, {"state": "saddle 1", "is": "a saddle", "energy_eV": 1.48, "lengths_Å": {"Si49–Cl85": 2.19, "Si42–H86": 4.29, "Cl85–H86": 1.96, "Si49–Si42": 2.8}, "angles_deg": {"H86–Cl85–Si49": 79, "Si42–Si49–Cl85": 150, "Cl85–H86–Si42": 93, "Si49–Si42–H86": 37}, "imaginary_wavenumber_per_cm": 105, "stiff_vibrations_per_cm": [1938], "bonded_neighbours_Å": {"Si42": "Ge50 2.42, Si34 2.44, Si37 2.45, Si49 2.80", "Si49": "Cl83 2.02, Cl81 2.09, Cl73 2.09, Cl85 2.19, Si42 2.80", "Cl85": "Si49 2.19", "H86": "Cl74 1.36"}, "loewdin_charges_e": {"Si42": -0.06, "Si49": 0.98, "Cl85": -0.24, "H86": 0.23, "mean of all atoms": 0.04}, "gap_eV": {"r²SCAN+rVV10": 1.29, "HSE06-D3(BJ)": 1.72}, "dipole_e_Å": -0.7, "other_bonds_since_the_reactants": "Cl74–H86 formed"}, {"state": "intermediate 1", "is": "a minimum", "energy_eV": -0.03, "lengths_Å": {"Si49–Cl85": 2.02, "Si42–H86": 4.22, "Cl85–H86": 4.66, "Si49–Si42": 5.62}, "other_bonds_since_the_reactants": "Cl74–H86 formed, and Ge50–Cl74 parted"}, {"state": "intermediate 2", "is": "a minimum", "energy_eV": -0.04, "lengths_Å": {"Si49–Cl85": 2.02, "Si42–H86": 3.6, "Cl85–H86": 4.63, "Si49–Si42": 5.63}, "other_bonds_since_the_reactants": "Cl74–H86 formed"}, {"state": "saddle 2", "is": "a saddle", "energy_eV": 0.16, "lengths_Å": {"Si49–Cl85": 2.02, "Si42–H86": 2.21, "Cl85–H86": 5.67, "Si49–Si42": 5.86}, "angles_deg": {"H86–Cl85–Si49": 37, "Si42–Si49–Cl85": 141, "Cl85–H86–Si42": 142, "Si49–Si42–H86": 35}, "imaginary_wavenumber_per_cm": 237, "stiff_vibrations_per_cm": [1558], "bonded_neighbours_Å": {"Si42": "Ge50 2.37, Si37 2.38, Si34 2.38", "Si49": "Cl83 2.02, Cl85 2.02, Cl81 2.02, Cl73 2.03", "Cl85": "Si49 2.02", "H86": "Cl74 1.39"}, "loewdin_charges_e": {"Si42": -0.18, "Si49": 1.16, "Cl85": -0.19, "H86": 0.21, "mean of all atoms": 0.04}, "gap_eV": {"r²SCAN+rVV10": 1.33, "HSE06-D3(BJ)": 1.71}, "dipole_e_Å": -0.57, "other_bonds_since_the_reactants": "Cl74–H86 formed"}, {"state": "the path's end", "is": "a minimum", "energy_eV": -1.93, "lengths_Å": {"Si49–Cl85": 2.02, "Si42–H86": 1.48, "Cl85–H86": 6.36, "Si49–Si42": 5.88}, "stiff_vibrations_per_cm": [2205], "bonded_neighbours_Å": {"Si42": "H86 1.48, Si37 2.36, Si34 2.36, Ge50 2.39", "Si49": "Cl81 2.02, Cl85 2.02, Cl83 2.02, Cl73 2.03", "Cl85": "Si49 2.02", "H86": "Si42 1.48"}, "loewdin_charges_e": {"Si42": 0.15, "Si49": 1.16, "Cl85": -0.19, "H86": -0.05, "mean of all atoms": 0.04}, "gap_eV": {"r²SCAN+rVV10": 1.65, "HSE06-D3(BJ)": 2.07}, "dipole_e_Å": -0.8}, {"state": "the surface after the step", "is": "a minimum", "lengths_Å": {"Si42–H86": 1.48}, "stiff_vibrations_per_cm": [2203], "bonded_neighbours_Å": {"Si42": "H86 1.48, Si37 2.36, Si34 2.36, Ge50 2.39", "H86": "Si42 1.48"}, "loewdin_charges_e": {"Si42": 0.15, "H86": -0.05, "mean of all atoms": 0.04}, "gap_eV": {"r²SCAN+rVV10": 1.65, "HSE06-D3(BJ)": 2.07}, "band_edges_from_the_vacuum_eV": {"r²SCAN+rVV10": {"highest_filled": -6.29, "lowest_empty": -4.64}, "HSE06-D3(BJ)": {"highest_filled": -6.58, "lowest_empty": -4.51}}, "dipole_e_Å": -0.87}, {"state": "the leaving gas", "is": "a molecule of SiCl₄", "lengths_Å": {"Si49–Cl85": 2.02}, "bonded_neighbours_Å": {"Si49": "Cl73 2.02, Cl85 2.02, Cl83 2.02, Cl81 2.02", "Cl85": "Si49 2.02"}, "loewdin_charges_e": {"Si49": 1.19, "Cl85": -0.2, "mean of all atoms": 0.08}, "homo_lumo_gap_eV": {"r²SCAN+rVV10": 7.08, "HSE06-D3(BJ)": 7.89}}]}, "structures": {"about": "Positions in Å of the reacting groups and the atoms that hold them, with the vacuum along +z. The minima and saddles are r²SCAN+rVV10's. The slab is periodic in its plane, so two bonded atoms may be printed a cell apart.", "the path's start": "Si34 5.55 8.34 12.73; Si37 8.19 5.53 12.54; Si42 6.97 6.94 14.09; Si49 5.99 6.57 16.24; Ge50 9.00 7.86 15.10; Cl73 5.76 8.52 16.79; Cl74 9.06 8.53 17.18; Cl81 7.28 5.68 17.55; Cl83 4.16 5.73 16.59; Cl85 8.09 11.00 19.68; H86 8.25 10.51 18.51", "saddle 1": "Si34 5.60 8.27 12.75; Si37 8.21 5.57 12.55; Si42 6.87 6.79 14.20; Si49 6.26 6.64 16.93; Ge50 8.96 7.77 14.93; Cl73 5.74 8.57 16.31; Cl74 9.01 8.78 17.33; Cl81 8.01 5.54 17.20; Cl83 4.63 5.45 17.11; Cl85 6.47 7.40 18.97; H86 8.02 8.23 18.08", "saddle 2": "Si34 5.62 8.28 12.61; Si37 8.19 5.55 12.45; Si42 6.85 6.77 13.98; Si49 6.17 4.50 19.34; Ge50 8.87 7.75 14.74; Cl73 5.12 5.53 17.94; Cl74 7.78 7.90 16.99; Cl81 8.13 4.99 19.20; Cl83 5.96 2.53 19.01; Cl85 5.47 4.99 21.17; H86 6.95 7.17 16.15", "the path's end": "Si34 5.57 8.33 12.58; Si37 8.26 5.53 12.40; Si42 7.02 6.94 13.82; Si49 6.28 4.68 19.20; Ge50 8.86 7.80 15.09; Cl73 5.28 5.77 17.81; Cl74 8.25 8.30 17.11; Cl81 8.25 5.11 19.10; Cl83 6.00 2.72 18.83; Cl85 5.57 5.14 21.04; H86 6.24 6.14 14.79"}, "notes_on_the_results": {"doubts": ["The layer is crowded, with a Cl of the reacting atom 3.09 Å from another atom's, and the energies include that strain or its relief."]}, "run_times": ["search for the lowest product with the learned potential PET-MAD and D3(BJ), 3 runs (82 to 86 atoms): 151 to 174 s each on 16 vCPUs (AMD EPYC).", "r²SCAN+rVV10 relaxation, with the learned potential PET-MAD choosing the steps, 15 runs (80 to 86 atoms): 35 to 333 s each on 16 vCPUs (AMD EPYC, AMD EPYC 9755, Intel Xeon).", "r²SCAN+rVV10 single point, with a search for lower electronic states, 24 runs (80 to 86 atoms): 70 to 267 s each on 16 vCPUs (AMD EPYC, AMD EPYC 9755, Intel Xeon, Intel Xeon 6975P-C).", "r²SCAN+rVV10 relaxation of a molecule in the DFT code, with the learned potential PET-MAD choosing the steps, 4 runs (2 to 5 atoms): 11 to 37 s each on 8 vCPUs (AMD EPYC, AMD EPYC 9755, Intel Xeon).", "r²SCAN+rVV10 single point of a molecule in the DFT code, with a search for lower electronic states, 4 runs (2 to 5 atoms): 14 to 35 s each on 8 vCPUs (AMD EPYC, AMD EPYC 9755, Intel Xeon).", "relaxations with the learned potential PET-MAD and D3(BJ) (84 atoms): 130 s on 8 vCPUs (AMD EPYC).", "search for the step's paths with the learned potential PET-MAD and D3(BJ) (86 atoms): 2,970 s on 16 vCPUs (AMD EPYC).", "starts for a second search with the learned potential PET-MAD and D3(BJ) (86 atoms): 246 s on 8 vCPUs (AMD EPYC).", "searches for saddles and their ends with a learned potential, and not DFT (86 atoms): 93 s on one shared H100.", "single points on a second search's paths with the learned potential PET-MAD and D3(BJ) (86 atoms): 57 s on 4 vCPUs (Intel Xeon).", "r²SCAN+rVV10 search for saddles and their ends in the DFT code, with the learned potential PET-MAD choosing the steps (86 atoms): 6,468 s on 16 vCPUs (Intel Xeon).", "first guesses at the step's saddles with the learned potential PET-MAD and D3(BJ) (86 atoms): 175 s on 16 vCPUs (Intel Xeon).", "relaxations with a learned potential, and not DFT (81 atoms): 15 s on one shared H100.", "checks of the proposed structures with the learned potential PET-MAD and D3(BJ) (86 atoms): 36 s on 8 vCPUs (AMD EPYC).", "rev-vdW-DF2 single point of a molecule in the DFT code, with a search for lower electronic states, 2 runs (2 to 5 atoms): 8 to 12 s each on 8 vCPUs (AMD EPYC).", "RPBE single point of a molecule in the DFT code, with a search for lower electronic states, 2 runs (2 to 5 atoms): 5 to 7 s each on 8 vCPUs (AMD EPYC).", "HSE06-D3(BJ) single point of a molecule in the DFT code, with a search for lower electronic states, 2 runs (2 to 5 atoms): 11 to 13 s each on 8 vCPUs (AMD EPYC).", "rev-vdW-DF2 single point, with a search for lower electronic states (84 atoms): 83 s on 16 vCPUs (Intel Xeon).", "RPBE single point, with a search for lower electronic states (84 atoms): 85 s on 16 vCPUs (Intel Xeon).", "HSE06-D3(BJ) single point, with a search for lower electronic states (84 atoms): 394 s on 16 vCPUs (AMD EPYC).", "rev-vdW-DF2 single points on 4 structures in the DFT code, with a search for lower electronic states (86 atoms): 559 s on 16 vCPUs (Intel Xeon).", "RPBE single points on 4 structures in the DFT code, with a search for lower electronic states (86 atoms): 256 s on 16 vCPUs (AMD EPYC 9R45).", "HSE06-D3(BJ) single points on 4 structures in the DFT code, with a search for lower electronic states (86 atoms): 3,964 s on 16 vCPUs (Intel Xeon).", "r²SCAN+rVV10 force constants by finite differences in the DFT code, 11 runs (81 to 86 atoms): 621 to 1,517 s each on 16 vCPUs (AMD EPYC, AMD EPYC 9755, Intel Xeon, Intel Xeon 6975P-C).", "r²SCAN+rVV10 force constants by finite differences in the DFT code, 2 runs (2 to 5 atoms): 21 to 55 s each on 8 vCPUs (AMD EPYC).", "r²SCAN+rVV10 search for a saddle and its ends in the DFT code, with the learned potential PET-MAD choosing the steps, 2 runs (86 atoms): 594 to 1,081 s each on 16 vCPUs (AMD EPYC 9755, Intel Xeon 6975P-C).", "r²SCAN+rVV10 chain of points between two minima in the DFT code, with the learned potential PET-MAD choosing the steps (86 atoms): 273 s on 16 vCPUs (AMD EPYC 9755).", "ωB97M-V single point of a molecule in the DFT code, with a search for lower electronic states, 2 runs (2 to 5 atoms): 29 to 57 s each on 8 vCPUs (AMD EPYC).", "ωB97M-V single point, with a search for lower electronic states (84 atoms): 2,680 s on 16 vCPUs (Intel Xeon).", "rev-vdW-DF2 single points on 5 structures in the DFT code, with a search for lower electronic states (86 atoms): 694 s on 16 vCPUs (AMD EPYC 9755).", "RPBE single points on 5 structures in the DFT code, with a search for lower electronic states (86 atoms): 456 s on 16 vCPUs (AMD EPYC 9755).", "HSE06-D3(BJ) single points on 5 structures in the DFT code, with a search for lower electronic states (86 atoms): 98 s on one H100.", "ωB97M-V single points on 5 structures in the DFT code, with a search for lower electronic states (86 atoms): 233 s on one H100.", "single points of a molecule or a capped cluster in HSE06-D3(BJ), ωB97M-V, r²SCAN+rVV10, in a triple-zeta basis, in the DFT code, 8 runs (2 to 19 atoms): 4 to 46 s each on 8 vCPUs (AMD EPYC, AMD EPYC 9755, Intel Xeon).", "CCSD(T) of a molecule or a capped cluster in a triple-zeta basis, with MP2 in a quadruple-zeta one, in the DFT code, 5 runs (17 to 19 atoms): 68 to 96 s each on 32 vCPUs (AMD EPYC 9755).", "CCSD(T) of a molecule or a capped cluster in a triple-zeta basis, with MP2 in a quadruple-zeta one, in the DFT code, 2 runs (2 to 5 atoms): 4 to 25 s each on 8 vCPUs (AMD EPYC, Intel Xeon).", "CCSD(T) of a molecule or a capped cluster in a triple-zeta basis, with MP2 in a quadruple-zeta one, in the DFT code (14 atoms): 41 s on 16 vCPUs (AMD EPYC 9755)."]}